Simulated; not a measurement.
{"formula": "CsSc2F7", "space_group": "Cmmm", "property": "Bader charges", "method": {"name": "r²SCAN, with Bader's analysis of the density", "program": "our DFT code", "known_error": "In our tests on over 100 crystals, our DFT code's and VASP's mean charges of an element differed by 0.01 e in the median, and by about 0.3 e at most, in perchlorates, where our DFT code's match a calculation with all the electrons."}, "notes": ["A Bader charge is not an oxidation state: in a salt it's usually smaller, and in an alloy it also counts how the atoms share the space.", "Our own script averages the atoms' charges, and gives any maximum of the density on a bond between two like atoms of a non-metal or metalloid to those atoms.", "The remaining notes are on the crystal's structure and ground state.", "The gap of a halide in r²SCAN is typically 25 to 35% too narrow, by our tests."], "values": {"mean_charges_e": {"Cs": 0.94, "Sc": 2.28, "F": -0.78}, "mean_basin_volumes_Å3": {"Cs": 31.7, "Sc": 8.1, "F": 14.4}}, "structure": {"cell": {"a": 6.512, "b": 11.096, "c": 4.116}, "sites": [["Cs", "2a", 0, 0, 0], ["Sc", "4j", 0, 0.31, 0.5], ["F", "2c", 0.5, 0, 0.5], ["F", "4i", 0, 0.3052, 0], ["F", "8q", 0.1903, 0.1515, 0.5]], "relaxed_in": "r²SCAN", "starting_structure": "a calculated one, made by putting other elements into a structure from the Materials Project or the Crystallography Open Database and relaxing it with the learned potential PET-OMat"}, "ground_state": {"method": "r²SCAN", "program": "our DFT code", "energy_above_hull_meV_per_atom": 8, "magnetic_order": "none"}, "run_times": {"this_property": ["Our DFT code, r²SCAN single point with Bader charges (10 atoms, 240 k-points): 18 s on 4 vCPUs (Intel Xeon)."]}}